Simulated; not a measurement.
{"formula": "Y3Rh2Sn", "space_group": "P4/mmm", "property": "relaxed structure and formation energy", "method": {"name": "r²SCAN", "program": "dft", "known_error": "On alloys and other crystals with few anions or none in our tests, it missed measured formation enthalpies by 0.05 eV per atom and volumes by 1.5% on average. Its competing phases and elements may have used any of our builds. Put on one zero, their energies agreed within 0.13 meV per atom in nine of ten, but about one magnetic run in fifty ended in another state."}, "notes": ["A learned potential took the relaxation's first steps, and DFT finished it. No distortion of lower symmetry was looked for, except any that an order of spins or orbitals brings, so the crystal may be unstable against one.", "The values with spin–orbit coupling rest on a further run, with no atom moved. All the others leave it out.", "The hull is built from a list of measured and predicted phases of these elements, in the same method. Most of those were relaxed by a learned potential and then loosely by DFT, which in a few left the potential's cell as it was.", "In our tests the cohesive energies of 22 transition metals missed by 0.4 eV per atom on average, and a compound carries its elements' errors in proportion.", "The states at the Fermi level are averaged over about 0.1 eV.", "A label such as Y1 counts that element's sites, in the structure's order.", "The formation energy is relative to hcp Y (ferromagnetic in r²SCAN, unlike the real metal; the moments lower that metal by about 40 meV per Y atom), fcc Rh and grey Sn.", "Our list of phases has no other structure of this formula, so none was compared.", "r²SCAN puts grey tin, the reference for Sn, about 0.1 eV per atom too far below white tin, the metal (against the real difference in Mehl et al., arXiv:2010.07168). So a metal's formation energy can be about 0.1 eV too high for each Sn atom, as our fit to measured intermetallics also finds, with a wide scatter. That changes its energy above the hull only where elemental Sn is a competing phase."], "values": {"formation_energy_eV_per_atom": -0.816, "energy_above_hull_meV_per_atom": 73, "cohesive_energy_eV_per_atom": 5.23, "band_gap_eV": 0.0, "states_at_fermi_level_per_eV_per_atom": 0.43, "unenhanced_sommerfeld_coefficient_mJ_per_K2_per_mol_of_atoms": 1.02, "density_g_per_cm3": 7.38, "volume_Å3_per_atom": 22.18, "magnetic_order": "none", "formation_energy_with_spin_orbit_eV_per_atom": -0.815, "band_gap_with_spin_orbit_eV": 0.0, "states_at_fermi_level_with_spin_orbit_per_eV_per_atom": 0.44, "dimensions_of_bonding": 3, "is_polar": false, "nearest_neighbours_Å": {"Y–Rh": 2.94, "Y–Sn": 3.32}, "neighbours": {"Y1": "8 Rh at 2.98 Å and 6 Y (4 at 3.41 and 2 at 3.45 Å)", "Y2": "4 Rh at 2.94 Å, 4 Sn at 3.32 Å and 5 Y (4 at 3.41 and 1 at 3.45 Å)", "Rh": "8 Y (4 at 2.94 and 4 at 2.98 Å) and 4 Rh at 3.41 Å", "Sn": "8 Y at 3.32 Å and 4 Sn at 3.41 Å [cuboctahedron]"}, "shortest_distances_of_other_pairs_Å": {"Rh–Sn": 3.98}, "lowest_mixture_of_other_formulas": [{"formula": "YRh", "space_group": "Pm-3m", "share_of_atoms": 0.5, "formation_energy_eV_per_atom": -0.874, "structure_is_from": "the Materials Project"}, {"formula": "Y3RhSn2", "space_group": "Pnma", "share_of_atoms": 0.5, "formation_energy_eV_per_atom": -0.905, "structure_is_from": "Alexandria"}], "energy_above_that_mixture_meV_per_atom": 73}, "structure": {"cell": {"a": 3.406, "c": 11.471}, "sites": [["Y", "1a", 0, 0, 0], ["Y", "2g", 0, 0, 0.3008], ["Rh", "2h", 0.5, 0.5, 0.1534], ["Sn", "1d", 0.5, 0.5, 0.5]], "relaxed_in": "r²SCAN", "before_relaxation": {"source": "a calculated one from the Alexandria database", "space_group": "P4/mmm", "cell": {"a": 3.417, "c": 11.573}, "sites": [["Y", "1a", 0, 0, 0], ["Y", "2g", 0, 0, 0.3011], ["Rh", "2h", 0.5, 0.5, 0.1539], ["Sn", "1d", 0.5, 0.5, 0.5]]}}, "notes_on_the_results": {"notes": ["No lower state came from starting with parallel or opposed spins. The first, coarse run had moments, which died in the relaxation."]}, "run_times": {"relaxation_and_ground_state": ["The learned potential PET-MAD, first guess at the structure, which DFT may not use (6 atoms): 16 s on 4 vCPUs (AMD EPYC).", "r²SCAN single point, 11 runs: from 8 s (6 atoms, 256 k-points, light settings) to 30 s (12 atoms, 128 k-points, spin-polarised, light settings) on 4 vCPUs (AMD EPYC), summing to 3.1 min.", "r²SCAN relaxation, 3 runs (6 atoms): from 8 s (600 k-points, 5 steps) to 12 s (288 k-points, spin-polarised, 4 steps) on 16 vCPUs (AMD EPYC), summing to 32 s.", "r²SCAN single point with band energies (6 atoms, 324 k-points, bands at 175 k-points): 13 s on 4 vCPUs (AMD EPYC).", "r²SCAN single point with density of states (6 atoms, 144 k-points, 1,152-point k-mesh for the density of states): 15 s on 4 vCPUs (AMD EPYC).", "r²SCAN+SOC single point with density of states (6 atoms, 144 k-points, 1,152-point k-mesh for the density of states): 12 s on 16 vCPUs (AMD EPYC).", "Together these used 27 vCPU-minutes."]}}